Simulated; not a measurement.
{"property": "how strain changes a hop's barrier", "host": "silicon", "formula": "Si", "defect": "B on a site of Si paired with a vacancy of Si", "symbol": "B_Si–v_Si", "method": "Plane-wave PAW DFT in our DFT code, in a supercell of 256 sites with one k-point away from Γ, Gaussian smearing of 0.01 eV and no symmetry, at 0 K and without vibrations, dispersion or spin–orbit coupling. The starts are the lowest form and the highest saddle of the lowest path for long-range travel that a search with elastic bands had found in r²SCAN, without strain and with an older build. That path keeps the vacancy within 4.6 Å of the guest. r²SCAN relaxed the atoms to 0.005 eV/Å without strain, and to 0.01 at each strain of the series. The saddle, to twice those forces, came from a minimum-mode search that tested its curvature and order once but not its ends, and was mostly followed by relaxations across that mode and our own Newton steps along it. HSE06 and PBEsol each moved the atoms again, without strain. Each method has its own lattice and elastic constants, and its cutoff's middle is 450 eV in r²SCAN, 390 eV in HSE06 and 390 eV in PBEsol. Each relaxed cell was searched for lower electronic states, with an open shell's net spin held. A strained one starts from the unstrained structure and magnetic order, so another form may come lower under strain. Dipoles come from the stress less the perfect supercell's, averaged over the defect's own symmetry. Charged formation energies have Kumagai and Oba's correction, with r²SCAN's static permittivity and its slope in the strain. Their dipoles take the band edge's own slope, in place of the program's estimated offset. A barrier is a plain difference of energies.", "known_error": "This kind missed its check against measurements. The main methods missed five measured migration volumes, all small, by 93% of their mean size on average. Only one was in a host with a gap, germanium, where r²SCAN has the right sign but over twice the size. No saddle's anisotropy was checked. A migration volume can depend on the supercell's size, mostly in oxides and Ge. In r²SCAN a larger supercell changed 13 of 77 migration volumes by over 10% and 0.5 Å³, with a median of 19% among those. Ten of them were among the 32 in oxides, and two among the five in Ge.", "definitions": "Strain and stress are positive in tension. The conventional cell's a lies along x and its b in the plane of x and y, and tensors are listed as xx, yy, zz, yz, xz and xy. The elastic dipole is minus the formation energy's slope in the strain, with the atoms' chemical potentials fixed. The relaxation volume is that energy's slope in the pressure, where 1 Å³ is 6.24 meV/GPa. It's the crystal's change of volume at a fixed number of sites. An atom's listed neighbours are only its nearest, and may leave out bonds that are over about a tenth longer. So these volumes and the series leave out the new site that a vacancy's atom may take elsewhere, which its formation volume and enthalpy would include. A charged defect's values depend on where its electrons go, and have the Fermi level tied to the valence band's top unless they name the conduction band. Where a strain splits either edge, dipoles and slopes take its mean. The barrier is the saddle's energy over the lowest form's, which needn't lie beside it, and leaves out the defect's formation. The migration dipole is the saddle's less the mean over the lowest form's orientations, and a positive migration volume means that pressure raises the barrier. Under biaxial strain the crystal is a film on the named plane with a free face, and under uniaxial stress a bar along the named direction with free sides, both by linear elasticity. Slopes are for the printed orientation under each equivalent plane or direction. The series takes at each sign the one that lowers the energy most, as if the defect could turn, and does so for the form and the saddle separately, so it gives the easiest copy of this hop, which needn't be enough for long-range travel. The barrier's slopes hold only while a strain splits the lowest form's orientations by less than kT.", "notes": ["Another form lay within 0.15 eV of the lowest, and could fall below it under strain.", "This charge needn't be the stable one at a given Fermi level."], "host_crystal": {"space_group": "Fd-3m", "a_b_c_Å": {"r²SCAN": [5.444, 5.444, 5.444], "HSE06": [5.439, 5.439, 5.439], "PBEsol": [5.432, 5.432, 5.432]}, "volume_per_atom_Å3": {"r²SCAN": 20.17, "HSE06": 20.11, "PBEsol": 20.04}, "bulk_modulus_GPa": {"r²SCAN": 97, "HSE06": 98, "PBEsol": 94}, "elastic_constants_in_r²SCAN_GPa": {"C11": 168, "C12": 61, "C44": 81}, "band_gap_eV": {"r²SCAN": 0.77, "HSE06": 1.14, "PBEsol": 0.47}, "gap_under_pressure_meV_per_GPa": {"r²SCAN": -17.7, "HSE06": -17.8, "PBEsol": -18.8}}, "lowest_form": {"charge": -1, "net_spin_μB": 2, "structure_in_r²SCAN": {"point_group_within_0.04_Å": "3m", "in_words": "One B has 3 Si at 2.03 Å, and lies 0.52 Å from a site of Si, which in the perfect crystal has 4 neighbours at a mean 2.36 Å. A site of Si, which in the perfect crystal has 4 neighbours at a mean 2.36 Å, is empty, with 3 Si at 2.15 to 2.16 Å and 1 B at 2.88 Å from its middle. The largest moments, in μB, are 0.35 on Si, 0.35 on Si and 0.35 on Si.", "nearest_atoms_Å": ["B 0.83 0.83 0.83", "Si 1.78 -0.69 1.78", "Si -0.69 1.78 1.78", "Si 1.78 1.78 -0.69", "Si -2.09 0.38 -2.09", "Si 0.39 -2.09 -2.09", "Si -2.09 -2.09 0.38"]}, "Bader_charges_and_volumes_in_r²SCAN": "B -1.60 e and 22.0 Å³", "elastic_dipole_eV": {"r²SCAN": [-12.6, -12.6, -12.6, 2.1, 2.1, 2.1], "HSE06": [-12.8, -12.8, -12.8, 2.3, 2.3, 2.3], "PBEsol": [-15.4, -15.4, -15.4, 2.3, 2.3, 2.3]}, "relaxation_volume_Å3": {"r²SCAN": -20.9, "HSE06": -21.0, "PBEsol": -26.3}, "relaxation_volume_with_the_Fermi_level_at_the_conduction_band_Å3": {"r²SCAN": -18.1, "HSE06": -18.1, "PBEsol": -23.3}}, "saddle": {"charge": -1, "net_spin_μB": 2, "structure_in_r²SCAN": {"point_group_within_0.04_Å": "2", "in_words": "One B lies between the sites, with 2 Si at 2.16 Å and 2 Si at 2.49 Å. A site of Si, which in the perfect crystal has 4 neighbours at a mean 2.36 Å, is empty, with 1 Si at 1.86 Å, 1 Si at 2.12 Å and 1 Si at 2.41 Å from its middle. A second has the same distances. The host's other largest moves are Si by 0.58 Å, Si by 0.58 Å, Si by 0.43 Å and Si by 0.43 Å. The largest moments, in μB, are 0.45 on Si and 0.45 on Si.", "nearest_atoms_Å": ["B 0.34 0.00 -0.34", "Si 1.49 -0.59 1.79", "Si -1.79 0.59 -1.49", "Si 0.63 -1.72 -1.62", "Si 1.62 1.72 -0.63", "Si -0.87 2.07 2.26", "Si -2.26 -2.07 0.87"]}, "Bader_charges_and_volumes_in_r²SCAN": "B -0.65 e and 16.6 Å³", "elastic_dipole_eV": {"r²SCAN": [-19.2, -17.6, -19.2, -2.2, -12.5, -2.2], "HSE06": [-20.6, -18.5, -20.6, -2.1, -13.1, -2.1], "PBEsol": [-24.1, -22.3, -24.1, -0.7, -11.2, -0.7]}, "relaxation_volume_Å3": {"r²SCAN": -30.9, "HSE06": -32.5, "PBEsol": -40.2}, "relaxation_volume_with_the_Fermi_level_at_the_conduction_band_Å3": {"r²SCAN": -28.0, "HSE06": -29.7, "PBEsol": -37.2}}, "hop": {"largest_moves_between_its_ends": "B by (-2.0, -2.0, -2.0) Å", "barrier_eV": {"r²SCAN": 2.23, "HSE06": 2.21, "PBEsol": 1.81}, "migration_dipole_eV": {"r²SCAN": [-6.6, -4.9, -6.6, -2.2, -12.5, -2.2], "HSE06": [-7.8, -5.7, -7.8, -2.1, -13.1, -2.1], "PBEsol": [-8.8, -6.9, -8.8, -0.7, -11.2, -0.7]}, "migration_volume_Å3": {"r²SCAN": -10.0, "HSE06": -11.6, "PBEsol": -13.9}, "slopes_of_the_barrier": {"meV_per_%_of_biaxial_strain": {"(0 0 1), (1 0 0)": {"r²SCAN": 67, "HSE06": 77, "PBEsol": 87}, "(0 1 0)": {"r²SCAN": 95, "HSE06": 113, "PBEsol": 121}}, "meV_per_%_of_strain_under_uniaxial_stress": {"[1 1 0], [0 1 1]": {"r²SCAN": 55, "HSE06": 58, "PBEsol": 48}, "[1 -1 0], [0 1 -1]": {"r²SCAN": 8, "HSE06": 14, "PBEsol": 32}, "[1 0 -1]": {"r²SCAN": -88, "HSE06": -86, "PBEsol": -64}, "[1 0 1]": {"r²SCAN": 178, "HSE06": 192, "PBEsol": 176}}}, "classical_rates_with_an_assumed_prefactor_of_1e13_per_s": {"at_400_°C": {"log10_of_hops_per_s": {"r²SCAN": -3.7, "HSE06": -3.6, "PBEsol": -0.5}, "factor_at_1_GPa_of_pressure": {"r²SCAN": 2.9, "HSE06": 3.5, "PBEsol": 4.5}, "range_of_the_methods_in_decades": 3.2}, "at_1000_°C": {"log10_of_hops_per_s": {"r²SCAN": 4.2, "HSE06": 4.2, "PBEsol": 5.8}, "factor_at_1_GPa_of_pressure": {"r²SCAN": 1.8, "HSE06": 1.9, "PBEsol": 2.2}, "range_of_the_methods_in_decades": 1.7}}}, "agreement_of_the_methods": "Each of the defect's volumes and slopes has 3 methods. Of the 11 that aren't close to zero, they agree on every sign, and their range is a median 23% of the largest size. With r²SCAN in VASP at 600 eV, on the same lattice, elastic constants and k-points, the migration volume is -9.7 Å³ against -10.0, which differs by 1% of the host's volume per atom. Its dipole's components change by up to 0.2 eV and its principal values by 0.2, of at most 19.7.", "series_in_r²SCAN": {"hydrostatic_pressure": {"volume_change_%": [-1.5, 0.0, 1.5], "pressure_GPa": [1.5, 0.0, -1.4], "lowest_form": {"mean_distance_from_B_to_its_3_nearest_Si_Å": [2.023, 2.033, 2.043], "mean_distance_from_an_empty_site_of_Si_to_its_neighbours_Å": [2.286, 2.336, 2.384]}, "saddle": {"mean_distance_from_B_to_its_2_nearest_Si_Å": [2.156, 2.157, 2.158], "mean_distance_from_an_empty_site_of_Si_to_its_neighbours_less_any_that_has_left_its_site_Å": [2.09, 2.131, 2.17]}, "barrier_eV": [2.136, 2.232, 2.318]}, "biaxial_strain_on_(0 0 1)_unless_another_is_named": {"strain_%": [-2.0, -1.0, 0.0, 1.0, 2.0], "stress_GPa": [-3.91, -1.9, 0.0, 1.78, 3.46], "volume_change_per_unit_strain": 1.27, "lowest_form": {"mean_distance_from_B_to_its_3_nearest_Si_Å": [2.015, 2.024, 2.033, 2.041, 2.05], "mean_distance_from_an_empty_site_of_Si_to_its_neighbours_Å": [2.252, 2.294, 2.336, 2.377, 2.418]}, "saddle": {"plane": ["(0 1 0)", "(0 1 0)", null, "(0 0 1)", "(0 0 1)"], "mean_distance_from_B_to_its_2_nearest_Si_Å": [2.188, 2.173, 2.157, 2.165, 2.173], "mean_distance_from_an_empty_site_of_Si_to_its_neighbours_less_any_that_has_left_its_site_Å": [2.056, 2.093, 2.131, 2.162, 2.192]}, "barrier_eV": [2.005, 2.127, 2.232, 2.302, 2.375]}, "uniaxial_stress_along_[1 1 0]_unless_another_is_named": {"strain_%": [-1.0, 0.0, 1.0], "stress_GPa": [-1.76, 0.0, 1.69], "volume_change_per_unit_strain": 0.59, "lowest_form": {"direction": ["[1 -1 0]", null, "[1 1 0]"], "mean_distance_from_B_to_its_3_nearest_Si_Å": [2.028, 2.033, 2.035], "mean_distance_from_an_empty_site_of_Si_to_its_neighbours_Å": [2.316, 2.336, 2.354]}, "saddle": {"direction": ["[1 0 1]", null, "[1 0 -1]"], "mean_distance_from_B_to_its_2_nearest_Si_Å": [2.17, 2.157, 2.156], "mean_distance_from_an_empty_site_of_Si_to_its_neighbours_less_any_that_has_left_its_site_Å": [2.119, 2.131, 2.152]}, "barrier_eV": [2.072, 2.232, 2.162]}}, "run_times": ["r²SCAN relaxation and search for lower states of the perfect supercell, in our DFT code (256 atoms): 158 s on 16 vCPUs (AMD EPYC).", "r²SCAN relaxation and search for lower states, in our DFT code (255 atoms): 455 s on 16 vCPUs (AMD EPYC).", "r²SCAN relaxations and searches for lower states under strain of the perfect supercell, in our DFT code, 7 runs (256 atoms): 170 to 340 s each on 16 vCPUs (AMD EPYC).", "r²SCAN relaxations and searches for lower states under strain, in our DFT code (255 atoms): 1,373 s on 16 vCPUs (AMD EPYC).", "r²SCAN saddle search and search for lower states, in our DFT code (255 atoms): 1,441 s on 16 vCPUs (AMD EPYC).", "r²SCAN saddle searches and searches for lower states under strain, in our DFT code (255 atoms): 1,677 s on 16 vCPUs (AMD EPYC).", "HSE06 relaxation and search for lower states of the perfect supercell, in our DFT code (256 atoms): 30 s on one H200.", "HSE06 relaxation and search for lower states, in our DFT code (255 atoms): 39 s on one H200.", "HSE06 saddle search and search for lower states, in our DFT code (255 atoms): 43 s on one H200.", "PBEsol relaxation and search for lower states of the perfect supercell, in our DFT code (256 atoms): 60 s on 16 vCPUs (AMD EPYC).", "PBEsol relaxation and search for lower states, in our DFT code (255 atoms): 147 s on 16 vCPUs (AMD EPYC).", "PBEsol saddle search and search for lower states, in our DFT code (255 atoms): 135 s on 16 vCPUs (AMD EPYC)."]}